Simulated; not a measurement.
{"formula": "KSrCeCl6", "space_group": "P-31c", "property": "refractive index and optical absorption", "method": {"name": "r²SCAN+U by independent particles, moved to HSE06's gap, without excitons, local fields, phonons or spin–orbit coupling", "program": "dft", "known_error": "We have no test on magnets, and in our tests on 54 other crystals with direct gaps over 1.2 eV, it missed the refractive index measured below the gap by 3% on average."}, "notes": ["Spin–orbit coupling, which is left out, splits a partly filled f shell, and may change the gap and this spectrum markedly.", "The onsets share the error of HSE06's gap. We have no test on such magnets, and in our tests on 44 magnetic insulators of 3d metals HSE06 missed the measured gap by 0.7 eV on average.", "The remaining notes are on the crystal's structure and ground state.", "In our tests on UO₂, CeO₂ and CeF₃, the gap in r²SCAN+U was about 1 to 3 eV too narrow (against the measured gaps in Chen and Kaltsoyannis, J. Phys. Chem. C 126, 11426, 2022; Lukens et al., Chemical Science, 2023; and Itoh et al., Journal of Luminescence, 2009).", "r²SCAN+U can choose the wrong magnetic order, or give one to a crystal that really has none."], "caution": "Some of these results are doubtful; see the notes after them.", "values": {"refractive_index_at_long_wavelengths": 1.54, "electronic_permittivity": 2.38, "refractive_index_at_589_nm": 1.56, "refractive_index_at_589_nm_by_polarisation": {"across c": 1.56, "along c": 1.54}, "birefringence_at_long_wavelengths": 0.023, "birefringence_at_589_nm": 0.024, "abbe_number": 61, "onset_of_direct_absorption_at_1_per_μm_eV": 6.35, "onset_above_band_gap_eV": 1.48, "onset_of_direct_absorption_at_10_per_μm_eV": 7.96, "direct_absorption_at_589_nm_per_μm": 0, "efficiency_of_an_ideal_solar_cell_0.5_μm_thick_by_direct_absorption_percent": 0.0}, "structure": {"cell": {"a": 7.466, "c": 12.858}, "sites": [["K", "2b", 0, 0, 0], ["Sr", "2c", "1/3", "2/3", 0.25], ["Ce", "2d", "2/3", "1/3", 0.25], ["Cl", "12i", 0.0125, 0.3666, 0.6318]], "relaxed_in": "r²SCAN+U (U = 1 eV on Ce)", "starting_structure": "a calculated one from the Alexandria database"}, "ground_state": {"method": "r²SCAN+U", "program": "dft", "energy_above_hull_meV_per_atom": 52, "magnetic_order": "ferromagnetic", "kind_of_order_is_decided_in_this_method": false}, "notes_on_the_results": {"notes": ["Every transition is moved up by 2.69 eV, which makes the least direct gap 4.87 eV, as in HSE06. That is also its band gap.", "The transition across r²SCAN+U's least direct gap, at M, is forbidden or nearly so: its Kane energy 2|p|²/m is under 0.01 eV. No transition at that point up to 3.0 eV higher has a mean Kane energy of 1 eV.", "Direct absorption that is under 1 per μm, but can still matter in a thick piece, begins at the least direct gap of 4.87 eV.", "The polarisations' onsets lie close together: their spread, from where one reaches 1 per μm to where all do, is 0.01 eV.", "Up to 12 eV, the mean ε₂, smoothed by 0.1 eV, has peaks of 0.22 at 6.5 eV, 3.4 at 9.3 eV and 4.2 at 11.3 eV.", "The shift exceeds the gap that it corrects, so the strength of the absorption near the edge is uncertain. Where that absorption is strong, the index is uncertain too, even at long wavelengths. In a magnet one shift for all transitions is crude, and those within an ion's own shell, which colour many such crystals, are missing. r²SCAN+U misplaces the f levels of Ce, so the transitions from or to them are unreliable.", "The remaining notes are on the crystal's structure and ground state.", "The magnetic order is undecided, since the lowest states are too close to rank with confidence. The spins lie 7.5 Å or more apart and hardly couple, so they would be paramagnetic at all but the lowest temperatures."]}, "run_times": {"this_property": ["HSE06 single point with band energies (18 atoms, 18 k-points, bands at 3 k-points, spin-polarised): 4.7 min on 16 vCPUs (Intel Xeon).", "r²SCAN+U single point with independent-particle optics, 2 runs (18 atoms, 75 k-points, spin-polarised): 34 s (1 k-point for the optics, 71 empty bands) and 18 min (140 empty bands, k·p interpolation between the k-points) on 16 vCPUs.", "Together these used 6.1 vCPU-hours."]}}